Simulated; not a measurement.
{"formula": "BaIn2TiF8", "space_group": "P2/m", "property": "spin–orbit splittings at the band edges", "method": {"name": "r²SCAN with spin–orbit coupling", "program": "dft", "known_error": "In our tests on 11 semiconductors with no atom heavier than tellurium, r²SCAN's split-off energies were typically 5% under the measured ones (in Carrier and Wei, arXiv:cond-mat/0403409), while its gaps are usually too narrow, and its spin splittings have had only one test against measurement (Sakano et al., arXiv:1205.3005)."}, "notes": ["The bands, and so the gap, were made self-consistent with spin–orbit coupling, with no atom moved.", "The crystal has an inversion, which with time reversal keeps every level twofold, so no band's spins are split.", "Coordinates of k are in the reciprocal axes of the conventional cell.", "The remaining notes are on the crystal's structure and ground state.", "In our tests on five chlorides and bromides, the gap in r²SCAN with a U was up to 1.5 eV too narrow. We have tested no fluoride, whose gap may be several eV too narrow."], "values": {"r²SCAN_gap_without_the_coupling_eV": 1.69, "r²SCAN_gap_with_the_coupling_eV": 1.68, "valence_top_at": "zone-boundary point k = (0.5, 0, −0.5)", "conduction_bottom_at": "zone-boundary point k = (0.5, 0, 0)", "valence_spin_splitting_meV": 0, "valence_spin_splitting_coefficient_α_eV_Å": 0, "conduction_spin_splitting_meV": 0, "conduction_spin_splitting_coefficient_α_eV_Å": 0}, "structure": {"cell": {"a": 4.598, "b": 7.566, "c": 6.349, "beta": 92.94}, "sites": [["Ba", "1a", 0, 0, 0], ["In", "2l", 0.5, 0.2592, 0.5], ["Ti", "1b", 0, 0.5, 0], ["F", "2m", 0.4822, 0, 0.2495], ["F", "2n", 0.3399, 0.5, 0.166], ["F", "4o", 0.1266, 0.3139, 0.8244]], "relaxed_in": "r²SCAN+U (U = 1.4 eV on Ti)", "starting_structure": "a calculated one from the Alexandria database"}, "ground_state": {"method": "r²SCAN+U", "program": "dft", "energy_above_hull_meV_per_atom": 127, "magnetic_order": "none"}, "notes_on_the_results": {"notes": ["Without the coupling, neither edge is a threefold level that lies clear of the other bands, so no split-off energy is given."]}, "run_times": {"this_property": ["r²SCAN single point, 2 runs (12 atoms): 8 s (40 k-points) and 14 s (180 k-points) on 4 vCPUs (AMD EPYC).", "r²SCAN single point with band energies (12 atoms, 40 k-points, bands at 101 k-points): 9 s on 16 vCPUs (AMD EPYC).", "r²SCAN single point with band energies, 2 runs (12 atoms, 40 k-points): 10 s (bands at 10 k-points) and 14 s (bands at 43 k-points) on 4 vCPUs (AMD EPYC).", "r²SCAN+SOC single point with band energies (12 atoms, 40 k-points, with a search for the band edges over many further k-points): 13 s on 16 vCPUs (AMD EPYC).", "Together these used 8.9 vCPU-minutes."]}}